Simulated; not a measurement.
{"formula": "Os", "space_group": "P6_3/mmc", "property": "sound speeds, the Debye temperature, and rough estimates of the thermal conductivity", "method": {"name": "Christoffel's equation for sound, starting from the crystal as relaxed in AM05", "program": "VASP 6.6.1", "run_in": "AM05", "by_quantity": ["Debye temperature, longitudinal speed of sound, transverse speed of sound: AM05, from the elastic constants"], "in_general": "The elastic constants, from strained cells in the ground state's own method, give the speeds and the Debye temperature. Cahill's model gives the conductivity of a glass, and Slack's formula a rough one for the crystal, with no scattering calculated and the anharmonicity guessed from Poisson's ratio. In our test on 51 measured crystals, with r²SCAN's elastic constants, Slack's was typically off by a factor of 2.6, either way. The ground state's own program gives the stresses. Our own scripts fit the elastic constants to them, and apply the published formulas."}, "structure": {"cell": {"a": 2.722, "c": 4.3}, "sites": [["Os", "2c", "1/3", "2/3", 0.25]], "relaxed_in": "AM05", "starting_structure": "a measured one from the Crystallography Open Database"}, "values": {"longitudinal_sound_speed_of_a_polycrystal_in_km/s": 6.02, "shear_sound_speed_of_a_polycrystal_in_km/s": 3.55, "Debye_mean_of_the_sound_speeds_in_km/s": 3.94, "highest_sound_speed_in_any_direction_in_km/s": 6.31, "lowest_sound_speed_in_any_direction_in_km/s": 3.51, "acoustic_impedance_of_a_polycrystal_in_MRayl": 137.8, "Debye_temperature_from_the_elastic_constants_in_K": 489, "least_lattice_thermal_conductivity_at_300_K_by_Cahill's_model_in_W/(m_K)": 1.09, "lattice_thermal_conductivity_at_300_K_by_Slack's_formula_in_W/(m_K)": null}, "notes_on_the_results": {"notes": ["Sound, from the elastic constants by VASP's AM05: in a polycrystal 6.02 km/s lengthwise and 3.55 in shear, from a bulk modulus of 444 GPa, a shear modulus of 289 GPa and a density of 22.90 g/cm³. Its acoustic impedance is 137.8 MRayl.", "The three waves' speeds in km/s are 5.96, 3.51 and 3.51 along a; 6.31, 3.51 and 3.51 along c. Over all directions they range from 3.51 to 6.31.", "Debye temperature: 489 K, from a mean speed of 3.94 km/s, which is over the single crystal's directions and weights the slowest waves most.", "Cahill's model gives 1.09 W/(m K) at 300 K for the conductivity that its lattice would have as a glass, which is roughly the least that it could have.", "In AM05 it is a metal, whose electrons carry and scatter heat, so Slack's estimate is left out."]}, "run_times": {"this_calculation": ["The learned potential PET-OMat, finite-difference Hessian to precondition DFT's relaxation, 4 runs (2 atoms): 1 to 10 s each on 4 vCPUs (AMD EPYC), summing to 21 s.", "VASP, AM05 relaxation in a fixed cell for the elastic constants, 4 runs (2 atoms, 17,100 k-points): from 36 s (1 step) to 8.3 min (2 steps) on 16 vCPUs, summing to 17 min.", "Together these used 4.6 vCPU-hours."]}}